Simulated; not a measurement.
{"property": "adsorption energy beyond DFT", "adsorbate": "SiMe3(OMe)", "adsorbate_name": "methoxytrimethylsilane", "adsorbate_formula": "C4H12OSi", "surface": "bare cubic TaN(100), distorted", "series": ["Adsorption of trimethylsilyl compounds, Me3SiX, on bare cubic TaN(100), distorted, changing the group X", "Adsorption of SiMe3(OMe) on the bare (100) faces of cubic nitrides and carbides, changing the compound"], "definition": "The energy of the slab with one adsorbate, less those of the relaxed clean slab and the free adsorbate, so that a negative one means binding. It has no zero-point, thermal or spin–orbit term.", "slab": "The slab was cut from the bulk crystal, with 3 atomic layers. The lowest is held at the bulk's places. The best arrangements from annealing with the learned potential PET-MAD-S were at most 0.01 eV lower in DFT. Its cell has 48 Ta and 48 N, and one adsorbate on one side, which is 0.65 per nm².", "structures": "A value beyond DFT is from single points on r²SCAN+rVV10's lattice and structures, and not at its own minimum. The structure with the adsorbate is the lowest found in which it stays whole, from poses that learned potentials proposed. Its O is bonded to 1 Ta of the surface.", "methods": {"RPA": "Exact exchange and the RPA's correlation on PBEsol's orbitals, with PAW, cutoffs of 570 eV for the orbitals and 200 eV for the response, and the DFT code's own corrections for that cutoff and for the mesh. It takes the whole slab, without spin, in a cell 22 Å high, with a shifted 2×2 mesh, and the free adsorbate in a box. The slab has Fermi–Dirac smearing of 0.1 eV.", "the functionals": "Plane-wave PAW DFT, with a dipole correction and Gaussian smearing of 0.2 eV, extrapolated to none. r²SCAN+rVV10 relaxed the slabs at a cutoff of 570 eV with a Γ-centred 3×3 mesh. rev-vdW-DF2 and vdW-DF2 each relaxed the lowest structure and its references again, with no search of its own (so a looser form may be lower in it) and with the slab scaled to its own lattice, at 510 eV (570 for vdW-DF2). The free adsorbate is in a box, at Γ with 0.01 eV of smearing, relaxed from a conformer that the learned potential OrbMol chose. The DFT code's cutoffs are the middle of a smooth edge, and its single points have its search for lower electronic states. The slab's runs have no spin."}, "known_errors": {"beyond DFT": "This sort of face and adsorbate is unchecked against measurements. In tests of convergence alone, a finer mesh or a higher response cutoff moved the RPA by 0.01 eV (1%) on average.", "the functionals": "Against 5 measured energies of small molecules on RuO₂, IrO₂ and TiN, r²SCAN+rVV10 failed our check. It missed them by 0.47 eV on average (41% of their mean), mostly binding too strongly. The other methods' errors in the energies were 31% in rev-vdW-DF2, 17% in vdW-DF2 and 36% in RPBE. None of those adsorbates had Si. Against the RPA on its own structures, on Cu, Ru, Mo and TiN, r²SCAN+rVV10 bound molecules more strongly by 0.42 eV on average (44%, in 38 cases), and atoms and radicals by 0.45 eV (12%, in 17). rev-vdW-DF2 did so by 21% and 13%. In 70 random cases, two searches that were at least as thorough as this one differed by over 0.05 eV in five (by up to 1.2 eV, or about 50%), and in a sixth only one of them found a minimum with the molecule whole. So a lower structure is missed in a few per cent or more. In 25 cases, 1.3 to 2 times the area moved the energy by 0.02 eV on average (1%), and 0.19 at most. On ten metallic faces two more held layers moved CO's and O's energies by 0.06 eV on average (2%), and by 0.13 at most. "}, "notes": ["Real cubic TaN has vacancies. This perfect, thin slab distorts, which lifts one top N in four and lowers the energy by about 0.17 eV for each top Ta. That pattern is this cell's, not a measured one, and an adsorbate can change it.", "The energies here count from a higher, metastable form.", "In r²SCAN+rVV10 the search also met a lower product of a reaction, so the whole adsorbate is at best metastable."], "doubts": ["Some of these results are doubtful; see the notes after them."], "adsorption_energy_eV": {"RPA": -0.95, "r²SCAN+rVV10": -1.25, "rev-vdW-DF2": -1.0, "vdW-DF2": -0.79}, "agreement": "All the methods agree on the sign.", "structure": {"about": "In Å, from the slab's nearest atom, with z along the outward normal.", "cell_ang": [[12.409, 0.0, 0.0], [0.0, 12.409, 0.0], [0.0, 0.0, 26.0]], "adsorbate": ["Si 0.68 -1.13 3.41", "C 2.51 -0.93 3.68", "H 2.86 -1.59 4.48", "H 2.78 0.09 3.95", "H 3.08 -1.20 2.78", "C -0.29 -0.89 4.98", "H -1.35 -0.76 4.76", "H -0.20 -1.79 5.59", "H 0.04 -0.05 5.59", "C 0.28 -2.84 2.79", "H 0.37 -3.55 3.62", "H 1.00 -3.20 2.04", "H -0.75 -2.92 2.43", "C 0.15 1.41 2.88", "O 0.19 0.08 2.31", "H 0.37 1.38 3.94", "H -0.84 1.82 2.72", "H 0.91 2.02 2.38"], "nearest_atoms_of_the_slab": ["Ta 0.00 0.00 0.00", "Ta 0.00 -3.07 -0.08", "N 1.62 1.60 0.07", "N 1.61 -4.64 0.09", "N -1.46 -1.54 0.45", "N -1.52 1.60 0.25", "N 1.68 -1.52 0.06", "N -1.51 -4.63 0.27", "Ta -0.04 3.23 -0.08", "N 4.77 -1.51 0.26", "Ta 3.33 -3.16 -0.06", "Ta 3.33 0.13 -0.07", "Ta -2.94 -2.97 -0.06", "N -1.44 4.68 0.68", "Ta 3.32 3.06 -0.06", "N 1.68 4.69 0.07", "Ta -2.89 3.26 -0.04", "Ta -0.04 -6.27 -0.06", "N 4.73 1.59 0.66"]}, "notes_on_the_results": {"doubts": ["In the runs for the RPA, the DFT code warned of density in vacuum."]}, "run_times": ["the RPA on PBEsol's orbitals, in the DFT code (114 atoms): 4,062 s on one H100.", "the RPA on PBEsol's orbitals, in the DFT code (96 atoms): 456 s on one H200.", "the RPA on PBEsol's orbitals, for the free adsorbate, in the DFT code (18 atoms): 50 s on one H100."]}